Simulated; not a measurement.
{"reaction": "ZrPh(OMe)3 → Zr(OMe)3 + Ph", "what": "Loss of Ph from trimethoxo(phenyl)zirconium as a radical, in the gas", "ligands": {"Ph": "phenyl", "OMe": "methoxo"}, "about": "Each species is calculated as one uncharged molecule in vacuum, in its lowest form found, whatever its form in a real solid, liquid or vapour. Molecules are chosen to fill series, and some have never been made.", "series": ["Loss of Ph from MPh(OMe)3 as a radical, in the gas", "Loss of X from Zr(OMe)3X as a radical, in the gas", "Loss of Ph from ZrPhZ3 as a radical, in the gas"], "method": {"program": "The DFT code, in Gaussian basis sets, with all electrons and scalar relativity (X2C).", "structures": "Shapes, conformers and spins were searched with the learned potential OrbMol-v2. The lowest few of each spin were then relaxed in PBE0-D3(BJ), which also gave the harmonic vibrations. That used x2c-TZVPPall on C and H, and the energies' basis on other atoms.", "energies": "Single points on those structures, each with a search for lower electronic states, in x2c-TZVPPall (quadruple zeta from K on) with added diffuse functions, and with no counterpoise correction. Open shells are unrestricted, and so is a singlet where that lowers it. Each species has the spin that is lowest in ωB97M-V, which is the main method. ωB97M(2) is a double hybrid. Its second-order term can fail badly for a partly filled d shell, above all in the first row.", "CCSD(T)": "On restricted Hartree–Fock orbitals, in x2c-TZVPPall, plus MP2's change on going to x2c-QZVPPall with added diffuse functions. Hf to Hg instead have cc-pwCVTZ-PP and cc-pwCVQZ-PP, with core potentials. The valence is correlated, with any shells just under it, and the rest is frozen. It isn't extrapolated to a complete basis.", "thermal_terms": "An ideal gas at 1 bar, of rigid rotors with PBE0-D3(BJ)'s unscaled harmonic vibrations. The entropy of modes under about 100 cm⁻¹ is damped by Grimme's formula. Only one conformer counts, so entropies and free energies of floppy molecules are rough. All the methods share these terms, and the spin–orbit shift.", "charges_and_bond_orders": "Intrinsic charges and spin populations come from the DFT code's own form of intrinsic atomic orbitals, and bond orders are Wiberg–Mayer indices in similar orbitals.", "spin_orbit_coupling": "Its shift is that of self-consistent two-component PBE0, in a triple-zeta basis with spin–orbit core potentials on heavy atoms. A light degenerate radical has its first-order lowering instead, and a free F, Cl or Br atom has its hydride's shift plus that lowering (an atom's from the DFT code's built-in PBE atom)."}, "check_against_measurements": "This reaction counts as unchecked, as the check had too few cases like it. On 30 measured transition metals' bond enthalpies (nearly all to F, Cl or methyl, and none of them to Zr or Hf), ωB97M-V is off by a mean of 18 kJ/mol (4.8%), and passes the marks that were set beforehand.", "check_of_the_search": "Of 139 random reactions that were searched again, with 2.5 times the effort and other random starts, 0 of 263 species and 2 of 32 saddles came out over 4 kJ/mol lower. The largest fall in a barrier was 41 kJ/mol (13%). The reaction enthalpies moved by a mean of 0.1 kJ/mol (0.04%). That leaves out 1 whose repeat hadn't ended.", "products_less_reactants": {"enthalpy_at_298_K_kJ_per_mol": {"ωB97M-V": 342.1, "PBE0-D3(BJ)": 328.1, "r²SCAN-D4": 312.8, "ωB97M(2)": 342.9, "CCSD(T)": 342.1}, "agreement": "The 5 values agree on its sign. They span 30 kJ/mol, or 9% of ωB97M-V's.", "its_parts_kJ_per_mol": {"ωB97M-V electronic energy": 349.5, "spin–orbit shift": 0.0, "PBE0-D3(BJ) zero-point energy": -6.4, "heating to 298 K": -1.0}, "PBE0-D3(BJ)_entropy_at_298_K_J_per_mol_K": 173, "ωB97M-V_Gibbs_energy_at_1_bar_kJ_per_mol": {"298 K": 290, "500 K": 252, "700 K": 214}, "D3(BJ)_dispersion's_part_of_PBE0's_value_kJ_per_mol": 15.4}, "the_broken_bond_in_PBE0-D3(BJ)": {"ligand": "Ph", "distances_Å": {"Zr–C": 2.247}, "bond_order": 0.77, "relaxed_force_constant_N_per_m": 182, "ligand's_intrinsic_charge_e": -0.42, "ligand's_Bader_charge_e": -0.59, "electronic_energy_to_part_the_unrelaxed_fragments_kJ_per_mol": 367, "their_relaxation_afterwards_kJ_per_mol": {"the rest": -14, "the ligand": -17}}, "ceilings_on_the_rate": {"method": "A rough ceiling, as no path was searched: the equilibrium constant, times the rate at which the two products would rejoin if every collision of hard spheres 5 Å across did so, and at most kT/h. A barrier to rejoining, a change of spin or the need to line up makes the real rate lower, perhaps by powers of ten. It's the forward rate alone, in the high-pressure limit, so a small molecule at a reactor's pressure can be far slower, and a surface far faster. The rates aren't checked against measurements, and an error of 10 kJ/mol changes one 8-fold at 300 °C. The methods share their entropies, whose error can be tenfold too, and isn't in the spread.", "200 °C": {"log10_of_the_rate_per_s": {"ωB97M-V": -18.7, "PBE0-D3(BJ)": -17.1, "r²SCAN-D4": -15.4, "ωB97M(2)": -18.8, "CCSD(T)": -18.7}, "spread_across_methods_in_powers_of_ten": 3.3, "in_ωB97M-V": {"set_by": "the products' parting", "ΔH_kJ_per_mol": 340, "log10_of_the_prefactor_of_exp(−ΔH/RT)_per_s": 18.8}}, "300 °C": {"log10_of_the_rate_per_s": {"ωB97M-V": -12.0, "PBE0-D3(BJ)": -10.8, "r²SCAN-D4": -9.4, "ωB97M(2)": -12.1, "CCSD(T)": -12.0}, "spread_across_methods_in_powers_of_ten": 2.7, "in_ωB97M-V": {"set_by": "the products' parting", "ΔH_kJ_per_mol": 338, "log10_of_the_prefactor_of_exp(−ΔH/RT)_per_s": 18.8}}, "400 °C": {"log10_of_the_rate_per_s": {"ωB97M-V": -7.4, "PBE0-D3(BJ)": -6.3, "r²SCAN-D4": -5.1, "ωB97M(2)": -7.4, "CCSD(T)": -7.4}, "spread_across_methods_in_powers_of_ten": 2.3, "in_ωB97M-V": {"set_by": "the products' parting", "ΔH_kJ_per_mol": 337, "log10_of_the_prefactor_of_exp(−ΔH/RT)_per_s": 18.8}}}, "species": [{"species": "ZrPh(OMe)3", "name": "trimethoxo(phenyl)zirconium", "formula": "C9H14O3Zr", "spin": "singlet", "starts_relaxed": {"by the learned potential": 32, "by DFT, until clearly higher": 2}, "in_PBE0-D3(BJ)": {"bonds_to_the_centre": [{"ligand": "Ph", "count": 1, "distances_Å": {"Zr–C": 2.247}, "bond_order": 0.77, "relaxed_force_constant_N_per_m": 182, "ligand's_intrinsic_charge_e": -0.42}, {"ligand": "OMe", "count": 3, "distances_Å": {"Zr–O": 1.918}, "bond_order": 0.99, "relaxed_force_constant_N_per_m": 380, "ligand's_intrinsic_charge_e": -0.37}], "angles_degrees": {"C–Zr–O": [105, 106], "O–Zr–O": [112, 113, 114]}, "centre's_charge_e": {"intrinsic": 1.54, "Bader": 2.54}, "dipole_moment_D": 2.18, "highest_filled_level_eV": -6.85, "orbital_gap_eV": 6.21, "zero_point_energy_kJ_per_mol": 561.6, "entropy_at_298_K_J_per_mol_K": 585, "strongest_harmonic_infrared_bands_[cm⁻¹,km/mol]": [[532, 240], [1208, 1320], [1251, 238], [3009, 362], [3077, 201]], "atoms_Å": "Zr 0.000 0.000 0.000; C 0.508 1.144 -2.955; C 0.610 1.145 -4.340; C 0.308 -0.003 -5.057; C -0.096 -1.147 -4.383; C -0.195 -1.136 -2.999; C 0.105 0.005 -2.245; H 0.747 2.060 -2.421; H 0.924 2.043 -4.861; H 0.384 -0.006 -6.138; H -0.335 -2.046 -4.939; H -0.518 -2.046 -2.499; C -2.282 -2.206 0.909; O -1.333 -1.305 0.446; H -2.971 -1.724 1.610; H -2.868 -2.603 0.074; H -1.803 -3.047 1.421; C 2.982 -0.840 1.145; O 1.749 -0.491 0.612; H 2.896 -1.733 1.772; H 3.386 -0.028 1.758; H 3.696 -1.052 0.343; C -0.825 3.043 0.978; O -0.470 1.793 0.492; H -1.695 2.973 1.639; H -0.001 3.492 1.540; H -1.080 3.713 0.150"}}, {"species": "Zr(OMe)3", "name": "trimethoxozirconium", "formula": "C3H9O3Zr", "spin": "doublet", "⟨S²⟩_in_ωB97M-V": 0.751, "starts_relaxed": {"by the learned potential": 32, "by DFT, until clearly higher": 1}, "in_PBE0-D3(BJ)": {"bonds_to_the_centre": [{"ligand": "OMe", "count": 3, "distances_Å": {"Zr–O": 1.922}, "bond_order": 0.99, "relaxed_force_constant_N_per_m": 376, "ligand's_intrinsic_charge_e": -0.39}], "angles_degrees": {"O–Zr–O": [120]}, "centre's_charge_e": {"intrinsic": 1.18, "Bader": 2.04}, "centre's_intrinsic_spin_population": 1.05, "dipole_moment_D": 0.02, "highest_filled_level_eV": -4.37, "orbital_gap_eV": 3.2, "zero_point_energy_kJ_per_mol": 324.6, "entropy_at_298_K_J_per_mol_K": 470, "strongest_harmonic_infrared_bands_[cm⁻¹,km/mol]": [[526, 232], [1181, 38], [1207, 1422], [3007, 354], [3076, 207]], "atoms_Å": "Zr 0.000 0.000 0.000; C -3.122 -0.926 0.592; O -1.811 -0.550 0.332; H -3.511 -0.404 1.472; H -3.182 -2.003 0.779; H -3.768 -0.691 -0.260; C 1.461 -0.836 -2.849; O 0.862 -0.477 -1.650; H 1.580 0.039 -3.496; H 0.855 -1.576 -3.383; H 2.452 -1.267 -2.674; C 1.647 1.797 2.238; O 0.945 1.039 1.312; H 1.871 1.204 3.130; H 1.061 2.669 2.547; H 2.593 2.152 1.817"}}, {"species": "Ph", "name": "phenyl radical", "formula": "C6H5", "smiles": "[c]1ccccc1", "spin": "doublet", "⟨S²⟩_in_ωB97M-V": 0.759}], "run_times": ["search over shapes, conformers and spins, with the learned potential OrbMol-v2, 3 runs (11 to 27 atoms): 17 to 223 s each on 4 vCPUs (AMD EPYC).", "PBE0-D3(BJ) relaxations and vibrations, in the DFT code (27 atoms): 416 s on 16 vCPUs (AMD EPYC).", "single points in four functionals, with PBE0's charges and bond orders, in the DFT code (27 atoms): 228 s on 16 vCPUs (Intel Xeon).", "PBE0-D3(BJ) relaxations and vibrations, in the DFT code (16 atoms): 295 s on 8 vCPUs (AMD EPYC).", "single points in four functionals, with PBE0's charges and bond orders, in the DFT code (16 atoms): 196 s on 8 vCPUs (AMD EPYC).", "PBE0-D3(BJ) relaxations and vibrations, in the DFT code (11 atoms): 28 s on 4 vCPUs (AMD EPYC).", "single points in four functionals, with PBE0's charges and bond orders, in the DFT code (11 atoms): 41 s on 4 vCPUs (AMD EPYC).", "PBE0 single points without and with spin–orbit coupling, in the DFT code (27 atoms): 29 s on 8 vCPUs (AMD EPYC).", "CCSD(T) in a triple-zeta basis, and MP2 in a quadruple-zeta one, in the DFT code (27 atoms): 62 s on one H200.", "PBE0 single points without and with spin–orbit coupling, in the DFT code, 2 runs (11 to 16 atoms): 17 to 193 s each on 4 vCPUs (AMD EPYC).", "CCSD(T) in a triple-zeta basis, and MP2 in a quadruple-zeta one, in the DFT code, in which at least one calculation stopped for want of memory (16 atoms): 143 s on 16 vCPUs (AMD EPYC).", "CCSD(T) in a triple-zeta basis, and MP2 in a quadruple-zeta one, in the DFT code (16 atoms): 980 s on 32 vCPUs (AMD EPYC).", "CCSD(T) in a triple-zeta basis, and MP2 in a quadruple-zeta one, in the DFT code (11 atoms): 76 s on 16 vCPUs (AMD EPYC).", "PBE0-D3(BJ) single points of the two unrelaxed fragments, in the DFT code (16 atoms): 18 s on 8 vCPUs (AMD EPYC)."]}